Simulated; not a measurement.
{"formula": "LaMn5P3", "space_group": "Cmcm", "property": "electric field gradients and quadrupole couplings", "method": {"name": "r²SCAN", "program": "dft", "known_error": "In our tests on 74 crystals, none a known magnet or with a U, 83 quadrupole couplings lay typically 10% from the measured ones, but small ones can be far off, and in four salts with nearly degenerate d orbitals Fe's Mössbauer splittings were mostly 1.6 to 3 times too large."}, "notes": ["The gradients are for atoms at rest. Vzz is the tensor's principal value of largest size. A coupling is the size of eQVzz/h, for the isotope's tabulated quadrupole moment Q (Stone, IAEA, INDC(NDS)-0833, 2021). A site's number counts its element's sites in the structure's order.", "The remaining notes are on the crystal's structure and ground state.", "A non-collinear magnetic order, of which none was calculated, may be lower.", "r²SCAN can give a metal moments that are too large, or that the real one lacks, and can choose the wrong order.", "r²SCAN's large moments on Mn made several metals' volumes over 5% too large in our tests."], "caution": "Some of these results are doubtful; see the notes after them.", "values": {"sites": {"La": {"Vzz_1e21_V_per_m2": -6.87, "asymmetry": 0.61, "isotope": "139La", "quadrupole_coupling_size_MHz": 34.2, "highest_NQR_line_MHz": 7.04}, "Mn1": {"Vzz_1e21_V_per_m2": 3.78, "asymmetry": 0.72, "Vzz_axis": "at 65° to its shortest bond (to P)", "isotope": "55Mn", "quadrupole_coupling_size_MHz": 30.1, "highest_NQR_line_MHz": 8.35}, "Mn2": {"Vzz_1e21_V_per_m2": -3.67, "asymmetry": 0.24, "isotope": "55Mn", "quadrupole_coupling_size_MHz": 29.3, "highest_NQR_line_MHz": 8.69}, "Mn3": {"Vzz_1e21_V_per_m2": 3.73, "asymmetry": 0.34, "isotope": "55Mn", "quadrupole_coupling_size_MHz": 29.8, "highest_NQR_line_MHz": 8.73}, "P1": {"Vzz_1e21_V_per_m2": 1.35, "asymmetry": 0.88}, "P2": {"Vzz_1e21_V_per_m2": -1.78, "asymmetry": 0.2}}}, "structure": {"cell": {"a": 3.806, "b": 12.519, "c": 11.743}, "sites": [["La", "4c", 0, 0.167, 0.25], ["Mn", "4a", 0, 0, 0], ["Mn", "8f", 0, 0.1942, 0.5584], ["Mn", "8f", 0, 0.4445, 0.1431], ["P", "4c", 0, 0.8741, 0.25], ["P", "8f", 0, 0.3804, 0.5522]], "relaxed_in": "r²SCAN", "starting_structure": "a guess, made by putting other elements into another crystal's structure, and relaxing or resizing it with learned potentials"}, "ground_state": {"method": "r²SCAN", "program": "dft", "energy_above_hull_meV_per_atom": 41, "magnetic_order": "antiferromagnetic", "kind_of_order_is_decided_in_this_method": false}, "notes_on_the_results": {"notes": ["By Löwdin's projections, Mn1's d orbitals hold 5.77 electrons, and dxy + dx²−y² − (dxz + dyz)/2 − dz² is +0.03, with z along the axis of Vzz; Mn2's d orbitals hold 5.80 electrons, and dxy + dx²−y² − (dxz + dyz)/2 − dz² is −0.09, with z along the axis of Vzz; Mn3's d orbitals hold 5.79 electrons, and dxy + dx²−y² − (dxz + dyz)/2 − dz² is +0.13, with z along the axis of Vzz. These counts move charge from anions to cations, so they compare only between sites with like neighbours, and to about 0.03 electron. A positive imbalance makes Vzz more positive, but uneven p orbitals, which aren't counted, often outweigh it.", "At La, P1 and P2, a coarser mesh of k-points may change the gradient by up to a quarter, or by 0.04 × 10²¹ V/m² where it is small.", "The gradients are those of the magnetic state, whose order, uneven filling of the orbitals or slight distortion can give a site a gradient or an asymmetry that the structure's symmetry forbids. Where it makes a site's atoms differ, the largest is given. Vzz runs from ±2.54 to 3.67 at Mn2, from +2.06 to +3.73 at Mn3, from −6.87 to −5.64 at La, from −0.94 to +1.35 at P1 and from −1.78 to −0.59 at P2. An NQR line leaves out the hyperfine field of that order, which would split it.", "Where the asymmetry is near 1, Vzz's sign and axis say little.", "The remaining notes are on the crystal's structure and ground state.", "The magnetic order is undecided, since the lowest states are too close to rank with confidence.", "In its magnetic order, a distortion shifts atoms by up to 0.09 Å, which is averaged out in the structure that is given."]}, "run_times": {"this_property": ["r²SCAN single point with electric field gradients, 2 runs (18 atoms, spin-polarised): 81 s (324 k-points) and 4.7 min (800 k-points) on 16 vCPUs (AMD EPYC).", "r²SCAN single point (18 atoms, 324 k-points, spin-polarised): 3.1 min on 16 vCPUs (AMD EPYC).", "Together these used 2.4 vCPU-hours."]}}